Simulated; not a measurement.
{"formula": "C16H10O4", "space_group": "P-1", "property": "electric field gradients and quadrupole couplings", "method": {"name": "r²SCAN+rVV10", "program": "dft", "known_error": "In our tests on 74 crystals, 83 quadrupole couplings of various elements lay typically 10% from the measured ones, and within 25% four times in five, though small ones can be far off."}, "notes": ["The gradients are for atoms at rest. Vzz is the tensor's principal value of largest size. A coupling is the size of eQVzz/h, for the isotope's tabulated quadrupole moment Q (Stone, IAEA, INDC(NDS)-0833, 2021). A site's number counts its element's sites in the structure's order.", "Our tests had no ²H. Where water or a CH₃, NH₃ or NH₄ group turns, a measured coupling is an average, and can be far smaller.", "The remaining notes are on the crystal's structure and ground state.", "In a crystal of molecules, the gap in r²SCAN+rVV10 was typically 35 to 45% narrower than by G₀W₀ in our tests."], "caution": "Some of these results are doubtful; see the notes after them.", "structure": {"cell": {"a": 6.71, "b": 7.576, "c": 10.994, "alpha": 77.31, "beta": 78.85, "gamma": 88.07}, "sites": [["C", "2i", 0.016, 0.3899, 0.3564], ["C", "2i", 0.0317, 0.0968, 0.155], ["C", "2i", 0.0288, 0.3987, 0.832], ["C", "2i", 0.0408, 0.7907, 0.4487], ["C", "2i", 0.0437, 0.6992, 0.0395], ["C", "2i", 0.0947, 0.1925, 0.0276], ["C", "2i", 0.099, 0.4829, 0.2373], ["C", "2i", 0.1655, 0.8874, 0.7891], ["C", "2i", 0.1867, 0.5912, 0.5875], ["C", "2i", 0.2365, 0.3816, 0.7746], ["C", "2i", 0.2481, 0.6878, 0.9771], ["C", "2i", 0.2999, 0.181, 0.967], ["C", "2i", 0.3023, 0.7823, 0.8548], ["C", "2i", 0.3157, 0.4798, 0.6499], ["C", "2i", 0.3682, 0.2703, 0.8449], ["C", "2i", 0.4687, 0.9045, 0.6582], ["H", "2i", 0.0104, 0.254, 0.6281], ["H", "2i", 0.0643, 0.9369, 0.4271], ["H", "2i", 0.1412, 0.0173, 0.2038], ["H", "2i", 0.255, 0.459, 0.197], ["H", "2i", 0.3592, 0.6069, 0.0233], ["H", "2i", 0.402, 0.1002, 0.0215], ["H", "2i", 0.4745, 0.4672, 0.6093], ["H", "2i", 0.4338, 0.9759, 0.3613], ["H", "2i", 0.4933, 0.1727, 0.4161], ["H", "2i", 0.5262, 0.2611, 0.7996], ["O", "2i", 0.1064, 0.2615, 0.4362], ["O", "2i", 0.2283, 0.7036, 0.4698], ["O", "2i", 0.2612, 0.9607, 0.6677], ["O", "2i", 0.4891, 0.791, 0.7777]], "relaxed_in": "r²SCAN+rVV10", "starting_structure": "a measured one from the Crystallography Open Database"}, "values": {"sites": {"C1": {"Vzz_1e21_V_per_m2": -3.45, "asymmetry": 0.66}, "C2": {"Vzz_1e21_V_per_m2": 1.43, "asymmetry": 0.17}, "C3": {"Vzz_1e21_V_per_m2": 2.03, "asymmetry": 0.12}, "C4": {"Vzz_1e21_V_per_m2": -4.78, "asymmetry": 0.99}, "C5": {"Vzz_1e21_V_per_m2": 2.08, "asymmetry": 0.16}, "C6": {"Vzz_1e21_V_per_m2": 2.31, "asymmetry": 0.19}, "C7": {"Vzz_1e21_V_per_m2": 1.68, "asymmetry": 0.26}, "C8": {"Vzz_1e21_V_per_m2": -3.47, "asymmetry": 0.65}, "C9": {"Vzz_1e21_V_per_m2": -3.47, "asymmetry": 0.64}, "C10": {"Vzz_1e21_V_per_m2": 2.36, "asymmetry": 0.19}, "C11": {"Vzz_1e21_V_per_m2": 1.49, "asymmetry": 0.17}, "C12": {"Vzz_1e21_V_per_m2": 2.68, "asymmetry": 0.37}, "C13": {"Vzz_1e21_V_per_m2": -3.52, "asymmetry": 0.57}, "C14": {"Vzz_1e21_V_per_m2": 1.59, "asymmetry": 0.08}, "C15": {"Vzz_1e21_V_per_m2": 2.27, "asymmetry": 0.54}, "C16": {"Vzz_1e21_V_per_m2": 4.65, "asymmetry": 0.99}, "H1": {"Vzz_1e21_V_per_m2": 2.58, "asymmetry": 0.04, "isotope": "2H", "quadrupole_coupling_size_MHz": 0.178, "highest_NQR_line_MHz": 0.135}, "H2": {"Vzz_1e21_V_per_m2": 2.6, "asymmetry": 0.07, "isotope": "2H", "quadrupole_coupling_size_MHz": 0.18, "highest_NQR_line_MHz": 0.138}, "H3": {"Vzz_1e21_V_per_m2": 2.97, "asymmetry": 0.09, "isotope": "2H", "quadrupole_coupling_size_MHz": 0.205, "highest_NQR_line_MHz": 0.158}, "H4": {"Vzz_1e21_V_per_m2": 2.91, "asymmetry": 0.08, "isotope": "2H", "quadrupole_coupling_size_MHz": 0.201, "highest_NQR_line_MHz": 0.155}, "H5": {"Vzz_1e21_V_per_m2": 2.95, "asymmetry": 0.09, "isotope": "2H", "quadrupole_coupling_size_MHz": 0.204, "highest_NQR_line_MHz": 0.157}, "H6": {"Vzz_1e21_V_per_m2": 2.9, "asymmetry": 0.07, "isotope": "2H", "quadrupole_coupling_size_MHz": 0.2, "highest_NQR_line_MHz": 0.154}, "H7": {"Vzz_1e21_V_per_m2": 2.88, "asymmetry": 0.08, "isotope": "2H", "quadrupole_coupling_size_MHz": 0.199, "highest_NQR_line_MHz": 0.154}, "H8": {"Vzz_1e21_V_per_m2": 2.59, "asymmetry": 0.06, "isotope": "2H", "quadrupole_coupling_size_MHz": 0.179, "highest_NQR_line_MHz": 0.137}, "H9": {"Vzz_1e21_V_per_m2": 2.61, "asymmetry": 0.05, "isotope": "2H", "quadrupole_coupling_size_MHz": 0.18, "highest_NQR_line_MHz": 0.137}, "H10": {"Vzz_1e21_V_per_m2": 2.87, "asymmetry": 0.07, "isotope": "2H", "quadrupole_coupling_size_MHz": 0.198, "highest_NQR_line_MHz": 0.152}, "O1": {"Vzz_1e21_V_per_m2": 17.0, "asymmetry": 0.94, "Vzz_axis": "at 39° to its shortest bond (to C)", "isotope": "17O", "quadrupole_coupling_size_MHz": 10.5, "highest_NQR_line_MHz": 2.82}, "O2": {"Vzz_1e21_V_per_m2": 16.9, "asymmetry": 0.95, "Vzz_axis": "at 38° to its shortest bond (to C)", "isotope": "17O", "quadrupole_coupling_size_MHz": 10.5, "highest_NQR_line_MHz": 2.8}, "O3": {"Vzz_1e21_V_per_m2": 17.1, "asymmetry": 0.94, "Vzz_axis": "at 39° to its shortest bond (to C)", "isotope": "17O", "quadrupole_coupling_size_MHz": 10.6, "highest_NQR_line_MHz": 2.82}, "O4": {"Vzz_1e21_V_per_m2": 17.1, "asymmetry": 0.92, "Vzz_axis": "at 39° to its shortest bond (to C)", "isotope": "17O", "quadrupole_coupling_size_MHz": 10.6, "highest_NQR_line_MHz": 2.84}}}, "ground_state": {"method": "r²SCAN+rVV10", "program": "dft", "energy_above_hull_meV_per_atom": 271, "magnetic_order": "none"}, "notes_on_the_results": {"notes": ["By Löwdin's projections, O1's p orbital along the axis of Vzz holds 1.25 electrons, and the two across it 1.72 each on average; O3's p orbital along the axis of Vzz holds 1.26 electrons, and the two across it 1.73 each on average; O4's p orbital along the axis of Vzz holds 1.25 electrons, and the two across it 1.72 each on average. These counts move charge from anions to cations, so they compare only between sites with like neighbours, and to about 0.03 electron. In our tests such counts followed large changes of a gradient, but not always those of about 10%.", "Where the asymmetry is near 1, Vzz's sign and axis say little.", "The remaining notes are on the crystal's structure and ground state.", "Its volume ends 7% smaller than in the measured structure from which it began. The calculation leaves out thermal and zero-point expansion."]}, "run_times": {"this_property": ["r²SCAN+rVV10 single point with electric field gradients (60 atoms, 80 k-points): 36 s on 16 vCPUs (Intel Xeon).", "r²SCAN+rVV10 single point (60 atoms, 80 k-points): 81 s on 16 vCPUs (Intel Xeon).", "Together these used 31 vCPU-minutes."]}}